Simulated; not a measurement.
{"formula": "La3Co2In3", "space_group": "P-62m", "property": "altermagnetism and spin splitting", "method": {"name": "r²SCAN", "program": "The DFT code and BoltzTraP2 26.3.1", "known_error": "Its classing of a given order agreed with a second analysis for all 137 antiferromagnets in our tests, and r²SCAN overstated the largest splitting by 40% in the one metal that we set against photoemission (Yang et al., arXiv:2405.12575)."}, "notes": ["The remaining notes are on the crystal's structure and ground state.", "r²SCAN puts the magnetic metals Cr, Fe and Co too low in energy beside many of their compounds, so one that has been made can seem unstable, most of all where that element is among its competing phases.", "r²SCAN can give a metal moments that are too large, or that the real one lacks, and can choose the wrong order."], "caution": "The crystal's structure or ground state is in some doubt; see the notes after the results.", "values": {"is_altermagnet": true, "largest_spin_moment_within_a_sphere_μB": 1.65, "wave_type": "d", "mean_splitting_in_the_top_1_eV_of_filled_states_eV": 0.052, "mean_splitting_in_the_bottom_1_eV_of_empty_states_eV": 0.036, "largest_splitting_in_those_filled_states_eV": 0.285, "largest_spin_polarisation_of_a_current_percent": 6, "is_clearly_below_other_sorts_of_order": null, "best_other_order_less_best_altermagnet_meV_per_magnetic_atom": 5.0}, "structure": {"cell": {"a": 7.734, "c": 3.985}, "sites": [["La", "3f", 0.4144, 0, 0], ["Co", "2d", "1/3", "2/3", 0.5], ["In", "3g", 0.7636, 0, 0.5]], "relaxed_in": "r²SCAN", "starting_structure": "a guess, made by putting other elements into a known structure and scaling its cell"}, "ground_state": {"method": "r²SCAN", "program": "dft", "energy_above_hull_meV_per_atom": 206, "magnetic_order": "antiferromagnetic"}, "notes_on_the_results": {"notes": ["In the calculated order, spins are parallel out to 3.98 Å, and opposed in all of the Co–Co pairs at 4.47 Å and in all at 5.98 Å. The real crystal's pattern can be another.", "It is an altermagnet, of d-wave type. No translation or inversion takes one spin's atoms to the other's, but a twofold rotation does. So the two spins' bands are split, with a sign that changes across two surfaces through Γ. Of the orders that were searched, the best that isn't an altermagnet lies 5 meV per Co higher. An order that alternates from cell to cell is no altermagnet. For each of the 5 distinct ways to double the cell, the one that is most like this order was also run, with no atom moved from this order's own relaxed structure. The lowest of those, which alternates across the (100) planes, lies 5.6 meV per Co higher. The energy that is given for the best other order counts the lowest of the doubled cells too.", "The splittings leave out spin–orbit coupling, and are between each band and the same band of the other spin at its k-point. A mean splitting is over a mesh of 1,009 k-points that is skewed to keep off the planes where symmetry allows no splitting. The largest splitting found in the top 1 eV of the filled states is 0.28 eV, between −1.03 and −0.74 eV from the Fermi level, at L. Bands are paired in order of energy, which understates a splitting where they cross. By BoltzTraP2, at 300 K and with one relaxation time for both spins, a current is polarised by up to 6%, one way along [1 −3 0] and the other way roughly along [3 2 0].", "The remaining notes are on the crystal's structure and ground state.", "Another structure of this formula, one from OQMD in space group C2/m, lies 116 meV per atom below the crystal.", "A distortion to a lower symmetry strains the crystal by up to 0.7% and shifts atoms by up to 0.07 Å, which is averaged out in the structure that is given."]}, "run_times": {"this_property": ["r²SCAN single point with band energies (8 atoms, 480 k-points, bands at 504 k-points, spin-polarised): 90 s on 16 vCPUs (AMD EPYC).", "BoltzTraP2, band interpolation and Boltzmann transport for one spin (8 atoms, 7 bands, 300 irreducible k-points): 4 s on 16 vCPUs (AMD EPYC).", "r²SCAN single point, 6 runs (spin-polarised): from 27 s to 70 s (both of those: 16 atoms, 192 k-points) on 16 vCPUs, summing to 5.5 min.", "Together these used 1.9 vCPU-hours."]}}